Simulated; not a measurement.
{"formula": "KSeO2F", "space_group": "P2_1/m", "property": "electric field gradients and quadrupole couplings", "method": {"name": "r²SCAN", "program": "dft", "known_error": "In our tests on 74 crystals, 83 quadrupole couplings of various elements lay typically 10% from the measured ones, and within 25% four times in five, though small ones can be far off."}, "notes": ["The gradients are for atoms at rest. Vzz is the tensor's principal value of largest size. A coupling is the size of eQVzz/h, for the isotope's tabulated quadrupole moment Q (Stone, IAEA, INDC(NDS)-0833, 2021).", "The remaining notes are on the crystal's structure and ground state.", "The gap in r²SCAN is typically 20 to 30% too narrow, by our tests."], "caution": "Some of these results are doubtful; see the notes after them.", "structure": {"cell": {"a": 4.532, "b": 5.991, "c": 7.171, "beta": 109.75}, "sites": [["K", "2e", 0.1537, 0.25, 0.3237], ["Se", "2e", 0.4394, 0.25, 0.8477], ["O", "4f", 0.3622, 0.03, 0.7028], ["F", "2e", 0.0664, 0.25, 0.9117]], "relaxed_in": "r²SCAN", "starting_structure": "a calculated one from the Materials Project"}, "values": {"sites": {"K": {"Vzz_1e21_V_per_m2": -1.01, "asymmetry": 0.01, "Vzz_axis": "at 38° to its shortest bond (to O)", "isotope": "39K", "quadrupole_coupling_size_MHz": 1.48, "highest_NQR_line_MHz": 0.739}, "Se": {"Vzz_1e21_V_per_m2": -40.2, "asymmetry": 0.87}, "O": {"Vzz_1e21_V_per_m2": 12.3, "asymmetry": 0.49, "isotope": "17O", "quadrupole_coupling_size_MHz": 7.6, "highest_NQR_line_MHz": 2.18}, "F": {"Vzz_1e21_V_per_m2": 15.7, "asymmetry": 0.02}}}, "ground_state": {"method": "r²SCAN", "program": "dft", "energy_above_hull_meV_per_atom": 0, "magnetic_order": "none"}, "notes_on_the_results": {"notes": ["Where the asymmetry is near 1, Vzz's sign and axis say little."]}, "run_times": {"this_property": ["r²SCAN single point with electric field gradients (10 atoms, 192 k-points): 12 s on 4 vCPUs (AMD EPYC)."]}}